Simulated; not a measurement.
{"formula": "ZnIn2TeS3", "space_group": "P1", "property": "Seebeck coefficient against doping and temperature", "of": {"carriers": "holes"}, "method": {"name": "Boltzmann equation at a constant relaxation time, on r²SCAN's bands with spin–orbit coupling and without rVV10", "program": "The DFT code and BoltzTraP2 26.3.1", "known_error": "In our only tests with gaps over 1 eV in r²SCAN, on three oxides and TiCoSb, whose gaps reach 2.2 eV, it fell short of all 14 measured coefficients, typically by a third."}, "notes": ["BoltzTraP2 interpolated the bands from 562 k-points that symmetry leaves distinct, and misses further points near the edges by about 1 meV.", "Each mass is that of one parabolic band with as many holes and the same conductivity or Seebeck coefficient.", "The values without an axis are for grains of all orientations side by side. In so low a symmetry the axes are the conductivity's principal ones, which are found anew at each doping and temperature.", "While one sign of carrier conducts, the coefficient depends on how the relaxation time changes with energy, and not on its length. The second set of values has scattering in proportion to the density of states, which in doped crystals missed measurements by more, nearly always falling short, and sometimes had the wrong sign.", "Doping only moves the Fermi level in the static crystal's bands, which is crude at 10²¹ per cm³. Phonon drag and polarons are left out, and whether the crystal can be so doped or so heated isn't calculated.", "The remaining notes are on the crystal's structure and ground state.", "The gap in r²SCAN+rVV10 is typically 20 to 30% too narrow, by our tests."], "caution": "Some of these results are doubtful; see the notes after them.", "structure": {"cell": {"a": 5.636, "b": 5.672, "c": 6.837, "alpha": 112.42, "beta": 112.2, "gamma": 91.64}, "sites": [["Zn", "1a", 0, 0, 0], ["In", "1a", 0.5124, 0.4818, 0.9941], ["In", "1a", 0.7378, 0.2176, 0.4791], ["Te", "1a", 0.1402, 0.6466, 0.703], ["S", "1a", 0.3581, 0.3534, 0.2422], ["S", "1a", 0.6344, 0.0946, 0.7533], ["S", "1a", 0.8934, 0.8575, 0.2417]], "relaxed_in": "r²SCAN+rVV10", "starting_structure": "a calculated one from the Open Quantum Materials Database"}, "values": {"net_doping_per_cm3": [1e+18, 1e+19, 1e+20, 1e+21], "seebeck_coefficient_microvolt_per_K": {"300 K": [469, 278, 128, 56], "600 K": [605, 409, 229, 99], "900 K": [682, 484, 293, 130]}, "seebeck_coefficient_with_scattering_by_density_of_states_microvolt_per_K": {"300 K": [384, 194, 51, 5], "600 K": [499, 303, 125, 26], "900 K": [573, 376, 188, 50]}, "seebeck_coefficient_by_axis_microvolt_per_K": {"best conducting": {"300 K": [467, 275, 125, 56], "600 K": [599, 403, 223, 96], "900 K": [675, 477, 286, 123]}, "second": {"300 K": [483, 292, 144, 57], "600 K": [626, 429, 246, 104], "900 K": [699, 501, 308, 141]}, "third": {"300 K": [468, 277, 131, 60], "600 K": [613, 417, 239, 116], "900 K": [704, 507, 317, 163]}}, "conductivity_over_relaxation_time_1e18_per_ohm_m_s": {"300 K": [0.053, 0.52, 4.4, 29], "600 K": [0.04, 0.39, 3.6, 26], "900 K": [0.031, 0.31, 3.0, 23]}, "conductivity_over_relaxation_time_by_axis_1e18_per_ohm_m_s": {"best conducting": {"300 K": [0.12, 1.2, 10, 62], "600 K": [0.09, 0.89, 8.1, 57], "900 K": [0.069, 0.68, 6.5, 50]}, "second": {"300 K": [0.025, 0.25, 2.3, 18], "600 K": [0.022, 0.22, 2.1, 17], "900 K": [0.019, 0.19, 1.8, 15]}, "third": {"300 K": [0.0098, 0.095, 0.79, 5.9], "600 K": [0.0075, 0.074, 0.69, 5.5], "900 K": [0.0063, 0.063, 0.61, 5.3]}}, "undoped_seebeck_coefficient_microvolt_per_K": {"900 K": -474}, "undoped_seebeck_coefficient_with_scattering_by_density_of_states_microvolt_per_K": {"900 K": -839}, "undoped_seebeck_coefficient_by_axis_microvolt_per_K": {"best conducting": {"900 K": -210}, "second": {"900 K": -594}, "third": {"900 K": -818}}, "undoped_conductivity_over_relaxation_time_1e18_per_ohm_m_s": {"900 K": 0.0004}, "undoped_conductivity_over_relaxation_time_by_axis_1e18_per_ohm_m_s": {"best conducting": {"900 K": 0.00056}, "second": {"900 K": 0.00032}, "third": {"900 K": 0.00032}}, "undoped_carriers_of_each_sign_per_cm3": {"900 K": 2800000000000000.0}, "fermi_level_below_the_valence_band_top_eV": {"300 K": [-0.07, -0.01, 0.08, 0.24], "600 K": [-0.22, -0.1, 0.03, 0.22], "900 K": [-0.41, -0.23, -0.04, 0.19]}, "conductivity_mass_in_electron_masses": {"300 K": [0.53, 0.54, 0.65, 0.98], "600 K": [0.71, 0.71, 0.77, 1.1], "900 K": [0.9, 0.9, 0.94, 1.2]}, "seebeck_mass_in_electron_masses": {"300 K": [0.83, 0.85, 1.1, 1.9], "600 K": [1.2, 1.2, 1.3, 1.8], "900 K": [1.4, 1.4, 1.5, 1.7]}, "highest_power_factor_over_relaxation_time_1e10_W_per_m_K2_s": {"300 K": 9.2, "600 K": 27, "900 K": 41}, "doping_at_that_power_factor_per_cm3": {"300 K": 1e+21, "600 K": 7e+20, "900 K": 7e+20}, "seebeck_coefficient_at_that_power_factor_microvolt_per_K": {"300 K": 56, "600 K": 120, "900 K": 155}, "with_a_coefficient_of_at_least_100_microvolt_per_K": {"highest_power_factor_over_relaxation_time_1e10_W_per_m_K2_s": {"300 K": 7.9}, "doping_at_that_power_factor_per_cm3": {"300 K": 2e+20}, "seebeck_coefficient_at_that_power_factor_microvolt_per_K": {"300 K": 100}}, "gap_of_these_bands_eV": 1.52}, "ground_state": {"method": "r²SCAN+rVV10", "program": "dft", "energy_above_hull_meV_per_atom": 46, "magnetic_order": "none"}, "notes_on_the_results": {"notes": ["The bands have a gap of 1.52 eV, against a gap of 1.56 eV without spin–orbit coupling.", "Within 0.3 eV of their top, the valence bands have maxima at Γ (one valley) and at the zone-boundary point k = (0.5, 0.5, −0.5) (one valley, in one spin–orbit branch, 0.27 eV lower). Here k is in the reciprocal axes of the conventional cell. Valleys with a barrier of under 15 meV between them count as one. Where the coupling parts the spins, a valley that is named for a point may lie beside it.", "The undoped values hang on the gap, and the coefficient above all on the assumption that electrons and holes have the same relaxation time. At 900 K they hold only for a perfect crystal, since a real one's defects can outnumber so few carriers. At 900 K the coefficient can be tens of μV/K off, since the sums count no state over 18 kT from the Fermi level. At 300 and 600 K the gap is too wide for the sums to give them.", "The highest power factor is sought among the dopings of 10¹⁷ to 10²¹ per cm³ that give the coefficient the carriers' own sign, and leave the Fermi level within 0.5 eV of the gap. At 300 K it is still rising at one of those limits. At 300 K its coefficient is under 100 μV/K in size, so the carriers' own conduction of heat would leave a poor thermoelectric."]}, "run_times": {"this_property": ["r²SCAN single point (7 atoms, 4×4×4 k-mesh): 12 s on 4 vCPUs (AMD EPYC).", "r²SCAN single point (7 atoms, 294 k-points): 12 s on 16 vCPUs (AMD EPYC).", "r²SCAN single point with band energies (7 atoms, 4×4×4 k-mesh, bands at 202 k-points): 10 s on 16 vCPUs (AMD EPYC).", "r²SCAN single point with band energies (7 atoms, 4×4×4 k-mesh, bands at 7 k-points): 13 s on 4 vCPUs (AMD EPYC).", "r²SCAN+SOC single point with band energies, 3 runs (7 atoms, 4×4×4 k-mesh): from 21 s (bands at 168 k-points) to 34 s (bands at 274 k-points) on 16 vCPUs (AMD EPYC), summing to 79 s.", "BoltzTraP2, band interpolation and Boltzmann transport (7 atoms, 10 bands, 562 irreducible k-points): 17 s on 4 vCPUs (AMD EPYC).", "BoltzTraP2, band interpolation and search for valleys (7 atoms, 10 bands, 562 irreducible k-points): 11 s on 4 vCPUs (AMD EPYC).", "Together these used 30 vCPU-minutes."]}}